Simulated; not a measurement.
{"formula": "YSe2Cl2", "space_group": "C2/m", "property": "spin–orbit splittings at the band edges", "method": {"name": "r²SCAN with spin–orbit coupling", "program": "dft", "known_error": "In our tests on 11 semiconductors with no atom heavier than tellurium, r²SCAN's split-off energies were typically 5% under the measured ones (in Carrier and Wei, arXiv:cond-mat/0403409), while its gaps are usually too narrow, and its spin splittings have had only one test against measurement (Sakano et al., arXiv:1205.3005)."}, "notes": ["The bands, and so the gap, were made self-consistent with spin–orbit coupling, with no atom moved.", "The crystal has an inversion, which with time reversal keeps every level twofold, so no band's spins are split.", "Coordinates of k are in the reciprocal axes of the conventional cell."], "caution": "The crystal's structure or ground state is in some doubt; see the notes after the results.", "values": {"r²SCAN_gap_without_the_coupling_eV": 1.05, "r²SCAN_gap_with_the_coupling_eV": 1.05, "valence_top_at": "near k = (0.47, 0, −0.6)", "conduction_bottom_at": "near k = (0.21, 1, 0.29)", "valence_spin_splitting_meV": 0, "valence_spin_splitting_coefficient_α_eV_Å": 0, "conduction_spin_splitting_meV": 0, "conduction_spin_splitting_coefficient_α_eV_Å": 0}, "structure": {"cell": {"a": 6.908, "b": 13.65, "c": 6.754, "beta": 110.45}, "sites": [["Y", "4g", 0, 0.1704, 0], ["Se", "4i", 0.1087, 0, 0.3003], ["Se", "4i", 0.2912, 0, 0.0793], ["Cl", "8j", 0.2063, 0.2228, 0.7421]], "relaxed_in": "r²SCAN+rVV10", "starting_structure": "a calculated one from the Open Quantum Materials Database"}, "ground_state": {"method": "r²SCAN+rVV10", "program": "dft", "energy_above_hull_meV_per_atom": 78, "magnetic_order": "none"}, "notes_on_the_results": {"notes": ["Without the coupling, neither edge is a threefold level that lies clear of the other bands, so no split-off energy is given.", "The remaining notes are on the crystal's structure and ground state.", "At its size, the gap in r²SCAN+rVV10 is typically 20 to 40% too narrow, by our tests, and can be under half the real one."]}, "run_times": {"this_property": ["r²SCAN single point, 2 runs (10 atoms): 11 s (36 k-points) and 22 s (135 k-points) on 4 vCPUs (Intel Xeon).", "r²SCAN single point with band energies (10 atoms, 36 k-points, bands at 81 k-points): 8 s on 16 vCPUs (Intel Xeon).", "r²SCAN single point with band energies, 2 runs (10 atoms, 36 k-points): 13 s (bands at 15 k-points) and 18 s (bands at 40 k-points) on 4 vCPUs (Intel Xeon).", "r²SCAN+SOC single point with band energies (10 atoms, 36 k-points, with a search for the band edges over many further k-points): 13 s on 16 vCPUs (Intel Xeon).", "Together these used 9.9 vCPU-minutes."]}}